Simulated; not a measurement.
{"fragment": "CH3CC", "formula": "C3H3", "face": "TaSi₂(10-12)", "about": "Part of a network of reactions for the thermal atomic layer deposition of TaSi2 on itself. The slab was cut from the crystal at rev-vdW-DF2's lattice (a = 4.800, c = 6.586 Å), and is 7.6 Å thick, with its lowest 52% of atoms held and Si outermost. In rev-vdW-DF2 it had the lowest surface energy of 24 endings of 6 low-index faces that aren't polar, each in its smallest cell, at chemical potentials midway between those of the film's equilibria with its two neighbouring solids. In rev-vdW-DF2's tests of this slab with Cl, CO and an adatom, a finer k-mesh than the energies' moved an energy of adsorption by up to 0.009 eV (0.6%), a wider cell (where the site was the same) by 0.01 eV (0.7%), and more held layers by 0.06 eV (3.8%), where the percentages are of those energies' mean size.", "method": "Plane-wave PAW DFT. rev-vdW-DF2 made the structures and vibrations, from starts that learned potentials proposed, and r²SCAN+rVV10, optB88-vdW and RPBE are single points on those structures. optB88-vdW is close kin to rev-vdW-DF2, so their agreement shows little, and RPBE has no dispersion, so it binds large fragments too weakly. A star marks what is adsorbed. Each fragment is alone in its cell on a clean face, where a film that grows is crowded and rough. Energies are electronic, with no zero-point energy unless they say so. The slab is Ta27Si60, with its lowest 45 atoms held, in a cell of 1.53 nm² by 22.5 Å, with a dipole correction. Its k-mesh is 2×2 shifted for structures and 3×3 shifted for energies, which are extrapolated from a Gaussian smearing of 0.2 eV. Each energy had a search for lower electronic states. rev-vdW-DF2's also tested for a magnet, and the other methods have spin only where it found one. Free molecules and solids were relaxed in rev-vdW-DF2 too, in cells and meshes of their own, and each method has one cutoff for them and the slab. Atoms count as bonded within 1.22 times the sum of their covalent radii plus 0.1 Å, and hollows of different stacking aren't told apart. Wavenumbers are with the slab held still, so by the reduced mass the stretch of a bond to one of its atoms is too low, by up to about half where that atom is much the lighter.", "search": "The learned potential PET-MAD relaxed 112 starts, which were made by docking it at random sites. It then tried 64 changes to the lowest. Another learned potential relaxed 144 more starts. DFT relaxed 5 of the proposed structures.", "known_errors": ["Against 9 binding energies of H, O and small molecules on Ru, Rh and Ir, derived from measurements, the mean absolute error was 0.33 eV (29% of the mean size) in rev-vdW-DF2, 0.49 (43%) in r²SCAN+rVV10, 0.33 (29%) in optB88-vdW and 0.29 (25%) in RPBE. In rev-vdW-DF2, all of them were too strong. RPBE's error is mostly that of NH₃ and two alkanes, which it binds too weakly or not at all. In rev-vdW-DF2, 7 differences between them of over 0.2 eV (0.61 on average) were 25% off, and 100% had the right sign. So rev-vdW-DF2 missed our pass mark (0.2 eV and 25%, with differences under 50% off and 85% right in sign). Trends between faces are barely tested. No measured case had a halogen, a precursor or a large ligand, or was on Mo or a compound.", "A random 75 early fragments were searched again, about three times as hard and from another seed. In rev-vdW-DF2 that found a state over 0.1 eV lower (3% of a mean formation energy) in 6 of them, by at most 0.8 eV. The larger ones among them had had about 50 to 65 starts on PET-MAD, where later ones have 112."], "formation_energy_eV": {"reaction": "3 CH4(g) → CH3CC* + 4.5 H2(g)", "rev-vdW-DF2": 2.6, "r²SCAN+rVV10": 2.94, "optB88-vdW": 2.57, "RPBE": 3.6, "range": "1.03 eV, 35% of their mean size (0.37 eV without RPBE)", "signs": "agree"}, "in_rev-vdW-DF2": {"bonded": "C to 2 Si and 1 Ta; C to 1 Si and 1 Ta", "bonds_to_the_slab_Å": {"C1–Si(s)": [1.87, 1.9], "C1–Ta(s)": [2.33], "C2–Si(s)": [1.89], "C2–Ta(s)": [2.51]}, "own_bonds_Å": {"C1–C2": 1.41, "C2–C3": 1.51, "C3–H4": 1.1, "C3–H5": 1.1, "C3–H6": 1.1}, "bader_charge_e": -2.27, "bader_charges_e": {"C1": -1.57, "C2": -0.76, "C3": 0.03, "H4": 0.01, "H5": 0.02, "H6": 0.0}, "work_function_eV": {"clean": 4.94, "with_it": 4.74}, "d_band_centre_of_the_bonded_atoms_when_clean_eV": 0.57, "largest_move_of_a_slab_atom_Å": 0.41, "wavenumbers_cm-1": "136 197 204 328 367 472 566 681 938 981 1067 1285 1346 1413 1415 2907 2960 3003", "poses_and_their_eV_above_it_on_the_structures_mesh": [["C to 2 Si and 1 Ta; C to 1 Si and 1 Ta", 0.0], ["C to 1 Si and 2 Ta; C to 1 Si and 1 Ta", 0.2], ["C to 1 Si and 2 Ta; C to 1 Ta", 0.33], ["C to 1 Si and 2 Ta; C to 2 Ta", 0.4], ["C to 2 Ta; C to 1 Si and 1 Ta", 0.48]], "structure_Å": "C1 0.00 0.00 0.32; C2 1.22 -0.58 0.73; C3 1.99 -0.04 1.91; H4 3.05 -0.32 1.89; H5 1.54 -0.44 2.83; H6 1.92 1.06 1.97; Ta(s) 1.26 0.32 -1.61; Si(s) -1.33 -0.86 -0.67; Si(s) -0.34 1.85 0.13; Si(s) 1.97 -1.97 -0.31"}, "run_times": ["a search for a fragment's poses with the learned potential PET-MAD (93 atoms): 933 s on 16 vCPUs (Intel Xeon).", "relaxations with a learned potential, and not DFT (93 atoms): 18 s on one shared H100.", "rev-vdW-DF2 relaxation of a slab, 6 runs (87 to 93 atoms): 36 to 416 s each on 16 vCPUs (AMD EPYC, Intel Xeon).", "rev-vdW-DF2 single point on a slab, with a search for lower electronic states, 3 runs (87 to 93 atoms): 24 to 359 s each on 16 vCPUs (AMD EPYC).", "r²SCAN+rVV10 single point on a slab, with a search for lower electronic states, 2 runs (87 to 93 atoms): 109 to 161 s each on 16 vCPUs (AMD EPYC).", "optB88-vdW single point on a slab, with a search for lower electronic states, 2 runs (87 to 93 atoms): 45 to 96 s each on 16 vCPUs (AMD EPYC).", "RPBE single point on a slab, with a search for lower electronic states, 2 runs (87 to 93 atoms): 39 to 50 s each on 16 vCPUs (AMD EPYC).", "rev-vdW-DF2 force constants of an adsorbate by finite differences in the DFT code (93 atoms): 756 s on 16 vCPUs (AMD EPYC)."]}